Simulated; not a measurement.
{"formula": "K3NpO4", "space_group": "P2/c", "property": "refractive index and optical absorption", "method": {"name": "r²SCAN by independent particles, moved to HSE06's gap, without excitons, local fields, phonons or spin–orbit coupling", "program": "dft", "known_error": "We have no test on magnets, and in our tests on 54 other crystals with direct gaps over 1.2 eV, it missed the refractive index measured below the gap by 3% on average."}, "notes": ["Spin–orbit coupling, which is left out, splits a partly filled f shell, and may change the gap and this spectrum markedly.", "The onsets share the error of HSE06's gap. We have no test on such magnets, and in our tests on four magnetic dioxides of actinides HSE06 missed the measured gap by 0.3 eV on average.", "Coordinates of k are in the reciprocal axes of the conventional cell.", "The remaining notes are on the crystal's structure and ground state.", "A partly filled 5f shell has several states in r²SCAN, and a calculation can end in one that is up to 0.1 eV per atom above the lowest, with another gap and another ranking of the magnetic orders.", "The ground state's moments on neptunium are the spins alone, without the orbital moments that spin–orbit coupling brings. The real moments on neptunium, and their order, may be quite different, or they may vanish.", "r²SCAN puts the filled 5f levels of neptunium too high and the empty ones too low, so the real gap may be much wider than r²SCAN's, as it was by 1.5 to 2 eV in our tests of three dioxides.", "With spin–orbit coupling a gap in r²SCAN is usually too narrow, so it needn't be nearer the real one than the gap without.", "r²SCAN can choose the wrong magnetic order, or give one to a crystal that really has none."], "caution": "Some of these results are doubtful; see the notes after them.", "structure": {"cell": {"a": 6.563, "b": 7.388, "c": 6.251, "beta": 109.74}, "sites": [["K", "2e", 0, 0.1206, 0.25], ["K", "2e", 0, 0.63, 0.25], ["K", "2f", 0.5, 0.3846, 0.25], ["Np", "2f", 0.5, 0.8845, 0.25], ["O", "4g", 0.2933, 0.3099, 0.563], ["O", "4g", 0.317, 0.0873, 0.0139]], "relaxed_in": "r²SCAN", "starting_structure": "a calculated one from the Alexandria database"}, "values": {"refractive_index_at_long_wavelengths": 1.79, "electronic_permittivity": 3.21, "refractive_index_at_589_nm": 1.83, "refractive_index_at_589_nm_by_polarisation": {"at 9° from a": 1.74, "along b": 1.86, "nearly perpendicular to the ab plane": 1.89}, "birefringence_at_long_wavelengths": 0.129, "birefringence_at_589_nm": 0.149, "abbe_number": 23, "onset_of_direct_absorption_at_1_per_μm_eV": 3.18, "onset_above_band_gap_eV": 0.04, "onset_of_direct_absorption_at_10_per_μm_eV": 3.61, "direct_absorption_at_589_nm_per_μm": 0, "efficiency_of_an_ideal_solar_cell_0.5_μm_thick_by_direct_absorption_percent": 2.6}, "ground_state": {"method": "r²SCAN", "program": "dft", "energy_above_hull_meV_per_atom": 0, "magnetic_order": "ferromagnetic", "kind_of_order_is_decided_in_this_method": false}, "notes_on_the_results": {"notes": ["Every transition is moved up by 1.96 eV, which makes the least direct gap 3.17 eV, as in HSE06. The band gap in HSE06 is 3.14 eV, and without phonons nothing is absorbed between the two.", "The transition across r²SCAN's least direct gap, at the zone-boundary point k = (0.5, 0.5, 0), is forbidden or nearly so: its Kane energy 2|p|²/m is under 0.01 eV. No transition at that point up to 3.0 eV higher has a mean Kane energy of 1 eV.", "Some polarisation reaches 1 per μm at 3.17 eV, and at 3.64 eV all of them do, a spread of 0.47 eV. The first polarisation lies at 9° from c and the last perpendicular to the bc plane, 81° apart. In between, the strongest absorption falls back to 1.6 per μm, at 3.50 eV.", "Up to 10 eV, the mean ε₂, smoothed by 0.1 eV, has peaks of 0.90 at 3.7 eV, 1.5 at 5.9 eV, 3.6 at 7.9 eV and 3.5 at 8.6 eV.", "Sunlight (AM1.5G) offers 1.2 mA/cm² above the band gap of 3.14 eV, of which a film 500 nm thick on a mirror, with no reflection at its front, absorbs 1.0. With only the radiative loss of a perfect absorber with that gap, a film's efficiency would be 2.6%. That is as uncertain as the absorption near the edge.", "The shift exceeds the gap that it corrects, so the strength of the absorption near the edge is uncertain. Where that absorption is strong, the index is uncertain too, even at long wavelengths. In a magnet one shift for all transitions is crude, and those within an ion's own shell, which colour many such crystals, are missing. With Np, spin–orbit coupling could lower the edge by anything from almost nothing to about 1.2 eV, and no value from this spectrum is corrected for that. If p, d or f levels of Np form a band edge, spin–orbit coupling mixes them, which can brighten a weak or forbidden transition, though not one that parity forbids, and can shrink the spread between polarisations. r²SCAN misplaces the f levels of Np, so the transitions from or to them are unreliable.", "The remaining notes are on the crystal's structure and ground state.", "Learned potentials relaxed some other structures of this formula and put them higher, and DFT didn't calculate them, so one may still be lower.", "The magnetic order is undecided, since the lowest states are too close to rank with confidence."]}, "run_times": {"this_property": ["HSE06 single point with band energies, 2 runs (16 atoms, 36 k-points, bands at 9 k-points, spin-polarised): 4.9 to 6.1 min each on 16 vCPUs.", "PBEsol+U single point, 2 runs (16 atoms, 8 k-points, spin-polarised): 13 to 27 s each on 4 vCPUs (Intel Xeon).", "PBEsol+U search for the lowest filling of the orbitals (16 atoms, 8 k-points, spin-polarised, light settings): 69 s on 4 vCPUs (Intel Xeon).", "r²SCAN single point with independent-particle optics, 2 runs (16 atoms, 144 k-points, spin-polarised): 41 s (1 k-point for the optics, 47 empty bands) and 11 min (81 empty bands, k·p interpolation between the k-points) on 16 vCPUs (AMD EPYC).", "Together these used 6.1 vCPU-hours."]}}